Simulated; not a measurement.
{"formula": "Sr2CdTeO6", "space_group": "P2_1/c", "property": "infrared spectrum", "method": {"name": "r²SCAN, from the harmonic vibrations at Γ and the Born charges", "program": "dft", "known_error": "In our tests of r²SCAN on 200 measured infrared and Raman lines of 41 crystals, half of the frequencies were within 1.6% and nine in ten within 7%, soft ones worst, but no intensity was compared with a measurement."}, "notes": ["By symmetry, the optical modes are 12Ag + 12Bg, seen in Raman spectra alone; and 17Au + 16Bu, seen in infrared spectra alone.", "Only a few kinds of bond are examined in naming a mode's motion, so it may also stretch others.", "The lines are at their harmonic, transverse frequencies. Stability away from Γ wasn't calculated. Intensities are areas, averaged over directions and for a mole of the formula as it's written. A relative one has the largest as 100, and is null where symmetry forbids the line. Brackets give the direction of the field that is absorbed. Only the main shares of the kinetic energy are given.", "The values leave out spin–orbit coupling.", "The remaining notes are on the crystal's structure and ground state.", "The gap in r²SCAN is typically 20 to 30% too narrow, by our tests."], "caution": "Some of these results are doubtful; see the notes after them.", "structure": {"cell": {"a": 5.77, "b": 5.847, "c": 10.006, "beta": 125.3}, "sites": [["Sr", "4e", 0.2409, 0.0397, 0.7494], ["Cd", "2a", 0, 0, 0], ["Te", "2d", 0.5, 0, 0.5], ["O", "4e", 0.1927, 0.1903, 0.4613], ["O", "4e", 0.2685, 0.7318, 0.4544], ["O", "4e", 0.351, 0.0253, 0.2711]], "relaxed_in": "r²SCAN", "starting_structure": "a calculated one from the Open Quantum Materials Database"}, "values": {"infrared_active_lines": 33, "strongest_line_cm-1": 388, "its_intensity_km_per_mol": 874, "total_intensity_km_per_mol": 6341, "highest_polar_longitudinal_frequency_cm-1": 716, "lines": [{"frequency_cm-1": 87, "symmetry": "Au (∥ b)", "relative_intensity": 0, "raman_active": false, "kinetic_energy": "Sr 53%, Te 23%, O 16%"}, {"frequency_cm-1": 101, "symmetry": "Bu (⊥ b)", "relative_intensity": 0, "raman_active": false, "kinetic_energy": "Cd 67%, Sr 24%"}, {"frequency_cm-1": 102, "symmetry": "Ag", "relative_intensity": null, "raman_active": true, "kinetic_energy": "Sr 82%, O 18%"}, {"frequency_cm-1": 102, "symmetry": "Au (∥ b)", "relative_intensity": 3, "raman_active": false, "kinetic_energy": "Cd 50%, Sr 42%"}, {"frequency_cm-1": 107, "symmetry": "Bg", "relative_intensity": null, "raman_active": true, "kinetic_energy": "Sr 78%, O 22%"}, {"frequency_cm-1": 107, "symmetry": "Bu (⊥ b)", "relative_intensity": 5, "raman_active": false, "kinetic_energy": "Sr 38%, Te 37%, O 21%"}, {"frequency_cm-1": 115, "symmetry": "Ag", "relative_intensity": null, "raman_active": true, "kinetic_energy": "O 50%, Sr 50%"}, {"frequency_cm-1": 119, "symmetry": "Au (∥ b)", "relative_intensity": 0, "raman_active": false, "kinetic_energy": "Sr 49%, Cd 27%, Te 17%"}, {"frequency_cm-1": 122, "symmetry": "Au (∥ b)", "relative_intensity": 0, "raman_active": false, "kinetic_energy": "Cd 67%"}, {"frequency_cm-1": 128, "symmetry": "Ag", "relative_intensity": null, "raman_active": true, "kinetic_energy": "Sr 85%"}, {"frequency_cm-1": 136, "symmetry": "Bu (⊥ b)", "relative_intensity": 13, "raman_active": false, "kinetic_energy": "Sr 60%, Cd 22%"}, {"frequency_cm-1": 142, "symmetry": "Bg", "relative_intensity": null, "raman_active": true, "kinetic_energy": "Sr 86%"}, {"frequency_cm-1": 144, "symmetry": "Bu (⊥ b)", "relative_intensity": 2, "raman_active": false, "kinetic_energy": "Sr 48%, Cd 47%"}, {"frequency_cm-1": 147, "symmetry": "Au (∥ b)", "relative_intensity": 0, "raman_active": false, "kinetic_energy": "Cd 48%, Sr 43%"}, {"frequency_cm-1": 147, "symmetry": "Bg", "relative_intensity": null, "raman_active": true, "kinetic_energy": "O 80%, Sr 20%", "motion": "turns TeO₆ groups"}, {"frequency_cm-1": 154, "symmetry": "Bg", "relative_intensity": null, "raman_active": true, "kinetic_energy": "Sr 77%, O 23%"}, {"frequency_cm-1": 166, "symmetry": "Bu (⊥ b)", "relative_intensity": 38, "raman_active": false, "kinetic_energy": "Cd 47%, O 27%"}, {"frequency_cm-1": 168, "symmetry": "Au (∥ b)", "relative_intensity": 40, "raman_active": false, "kinetic_energy": "O 34%, Te 33%, Cd 17%", "motion": "shifts TeO₆ groups"}, {"frequency_cm-1": 168, "symmetry": "Bg", "relative_intensity": null, "raman_active": true, "kinetic_energy": "O 82%, Sr 18%", "motion": "turns TeO₆ groups"}, {"frequency_cm-1": 173, "symmetry": "Bu (⊥ b)", "relative_intensity": 47, "raman_active": false, "kinetic_energy": "Cd 37%, O 30%, Te 25%"}, {"frequency_cm-1": 177, "symmetry": "Ag", "relative_intensity": null, "raman_active": true, "kinetic_energy": "Sr 60%, O 40%"}, {"frequency_cm-1": 190, "symmetry": "Ag", "relative_intensity": null, "raman_active": true, "kinetic_energy": "O 83%, Sr 17%", "motion": "turns TeO₆ groups"}, {"frequency_cm-1": 190, "symmetry": "Au (∥ b)", "relative_intensity": 8, "raman_active": false, "kinetic_energy": "Te 35%, Cd 31%, O 25%"}, {"frequency_cm-1": 199, "symmetry": "Au (∥ b)", "relative_intensity": 5, "raman_active": false, "kinetic_energy": "O 34%, Sr 30%, Te 19%"}, {"frequency_cm-1": 199, "symmetry": "Bu (⊥ b)", "relative_intensity": 9, "raman_active": false, "kinetic_energy": "Sr 32%, O 24%, Cd 23%"}, {"frequency_cm-1": 246, "symmetry": "Bg", "relative_intensity": null, "raman_active": true, "kinetic_energy": "O 82%, Sr 18%", "motion": "turns TeO₆ groups"}, {"frequency_cm-1": 248, "symmetry": "Ag", "relative_intensity": null, "raman_active": true, "kinetic_energy": "O 93%", "motion": "turns TeO₆ groups"}, {"frequency_cm-1": 262, "symmetry": "Au (∥ b)", "relative_intensity": 0, "raman_active": false, "kinetic_energy": "O 84%", "motion": "bends TeO₆ groups"}, {"frequency_cm-1": 277, "symmetry": "Au (∥ b)", "relative_intensity": 0, "raman_active": false, "kinetic_energy": "O 91%", "motion": "bends TeO₆ groups"}, {"frequency_cm-1": 281, "symmetry": "Bu (⊥ b)", "relative_intensity": 0, "raman_active": false, "kinetic_energy": "O 86%", "motion": "bends TeO₆ groups"}, {"frequency_cm-1": 291, "symmetry": "Bu (⊥ b)", "relative_intensity": 0, "raman_active": false, "kinetic_energy": "O 90%", "motion": "bends TeO₆ groups"}, {"frequency_cm-1": 328, "symmetry": "Au (∥ b)", "relative_intensity": 0, "raman_active": false, "kinetic_energy": "O 91%", "motion": "bends TeO₆ groups"}, {"frequency_cm-1": 334, "symmetry": "Bu (⊥ b)", "relative_intensity": 6, "raman_active": false, "kinetic_energy": "O 79%, Te 17%", "motion": "bends TeO₆ groups"}, {"frequency_cm-1": 364, "symmetry": "Au (∥ b)", "relative_intensity": 79, "raman_active": false, "kinetic_energy": "O 62%, Te 37%", "motion": "bends TeO₆ groups"}, {"frequency_cm-1": 369, "symmetry": "Ag", "relative_intensity": null, "raman_active": true, "kinetic_energy": "O 99%", "motion": "bends TeO₆ groups"}, {"frequency_cm-1": 377, "symmetry": "Bu (⊥ b)", "relative_intensity": 74, "raman_active": false, "kinetic_energy": "O 70%, Te 28%", "motion": "bends TeO₆ groups"}, {"frequency_cm-1": 388, "symmetry": "Bu (⊥ b)", "relative_intensity": 100, "raman_active": false, "kinetic_energy": "O 69%, Te 29%", "motion": "bends TeO₆ groups"}, {"frequency_cm-1": 394, "symmetry": "Bg", "relative_intensity": null, "raman_active": true, "kinetic_energy": "O 99%", "motion": "bends TeO₆ groups"}, {"frequency_cm-1": 401, "symmetry": "Bu (⊥ b)", "relative_intensity": 8, "raman_active": false, "kinetic_energy": "O 74%, Te 22%", "motion": "bends TeO₆ groups"}, {"frequency_cm-1": 411, "symmetry": "Au (∥ b)", "relative_intensity": 3, "raman_active": false, "kinetic_energy": "O 74%, Te 23%", "motion": "bends TeO₆ groups"}, {"frequency_cm-1": 413, "symmetry": "Bg", "relative_intensity": null, "raman_active": true, "kinetic_energy": "O 99%", "motion": "bends TeO₆ groups"}, {"frequency_cm-1": 422, "symmetry": "Ag", "relative_intensity": null, "raman_active": true, "kinetic_energy": "O 100%", "motion": "bends TeO₆ groups"}, {"frequency_cm-1": 424, "symmetry": "Ag", "relative_intensity": null, "raman_active": true, "kinetic_energy": "O 100%", "motion": "bends TeO₆ groups"}, {"frequency_cm-1": 446, "symmetry": "Bg", "relative_intensity": null, "raman_active": true, "kinetic_energy": "O 100%", "motion": "bends TeO₆ groups"}, {"frequency_cm-1": 459, "symmetry": "Au (∥ b)", "relative_intensity": 4, "raman_active": false, "kinetic_energy": "O 84%", "motion": "bends TeO₆ groups"}, {"frequency_cm-1": 544, "symmetry": "Ag", "relative_intensity": null, "raman_active": true, "kinetic_energy": "O 100%", "motion": "stretches Te–O antisymmetrically"}, {"frequency_cm-1": 549, "symmetry": "Ag", "relative_intensity": null, "raman_active": true, "kinetic_energy": "O 100%", "motion": "stretches Te–O antisymmetrically"}, {"frequency_cm-1": 550, "symmetry": "Bg", "relative_intensity": null, "raman_active": true, "kinetic_energy": "O 100%", "motion": "stretches Te–O antisymmetrically"}, {"frequency_cm-1": 621, "symmetry": "Au (∥ b)", "relative_intensity": 97, "raman_active": false, "kinetic_energy": "O 91%", "motion": "stretches Te–O antisymmetrically"}, {"frequency_cm-1": 622, "symmetry": "Bu (⊥ b)", "relative_intensity": 11, "raman_active": false, "kinetic_energy": "O 91%", "motion": "stretches Te–O antisymmetrically"}, {"frequency_cm-1": 634, "symmetry": "Bu (⊥ b)", "relative_intensity": 90, "raman_active": false, "kinetic_energy": "O 91%", "motion": "stretches Te–O antisymmetrically"}, {"frequency_cm-1": 634, "symmetry": "Au (∥ b)", "relative_intensity": 2, "raman_active": false, "kinetic_energy": "O 91%", "motion": "stretches Te–O antisymmetrically"}, {"frequency_cm-1": 636, "symmetry": "Bu (⊥ b)", "relative_intensity": 77, "raman_active": false, "kinetic_energy": "O 92%", "motion": "stretches Te–O antisymmetrically"}, {"frequency_cm-1": 641, "symmetry": "Au (∥ b)", "relative_intensity": 0, "raman_active": false, "kinetic_energy": "O 88%", "motion": "stretches Te–O antisymmetrically"}, {"frequency_cm-1": 681, "symmetry": "Bg", "relative_intensity": null, "raman_active": true, "kinetic_energy": "O 99%", "motion": "stretches Te–O antisymmetrically"}, {"frequency_cm-1": 699, "symmetry": "Bg", "relative_intensity": null, "raman_active": true, "kinetic_energy": "O 100%", "motion": "stretches Te–O symmetrically"}, {"frequency_cm-1": 711, "symmetry": "Ag", "relative_intensity": null, "raman_active": true, "kinetic_energy": "O 100%", "motion": "stretches Te–O symmetrically"}]}, "ground_state": {"method": "r²SCAN", "program": "dft", "energy_above_hull_meV_per_atom": 0, "magnetic_order": "none"}, "notes_on_the_results": {"notes": ["The second strongest line, at 621 cm⁻¹, is 97% as strong as the strongest, so a small error could make them change places.", "The Born charges, as means over directions and each element's atoms, are 2.50 for Sr, 2.63 for Cd, 4.98 for Te and −2.10 for O. A line's dipole needn't follow from the mean Born charges, since their principal values run from −2.92 to −1.61 for O."]}, "run_times": {"this_property": ["r²SCAN DFPT Γ-point phonons, permittivity and Born charges with their ground state (20 atoms, 60 k-points, further k-points of its own for the field's response): 74 s on 16 vCPUs (AMD EPYC)."]}}